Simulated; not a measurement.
{"formula": "WMo6", "space_group": "I4/mmm", "property": "relaxed structure and formation energy", "method": {"name": "r²SCAN", "program": "dft", "known_error": "On alloys and other crystals with few anions or none in our tests, it missed measured formation enthalpies by 0.05 eV per atom and volumes by 1.5% on average. Its competing phases and elements may have used one too. Put on one zero, their energies agreed within 0.13 meV per atom in nine of ten, but about one magnetic run in fifty ended in another state."}, "notes": ["A learned potential took the relaxation's first steps, and DFT finished it. No distortion of lower symmetry was looked for, except any that an order of spins or orbitals brings, so the crystal may be unstable against one.", "The values with spin–orbit coupling rest on a further run, with no atom moved. All the others leave it out.", "The hull is built from a list of measured and predicted phases of these elements, in the same method. Most of those were relaxed by a learned potential and then loosely by DFT, which in a few left the potential's cell as it was.", "In our tests the cohesive energies of 22 transition metals missed by 0.4 eV per atom on average, and a compound carries its elements' errors in proportion.", "The states at the Fermi level are averaged over about 0.1 eV.", "A label such as Mo1 counts that element's sites, in the structure's order.", "The formation energy is relative to bcc W and bcc Mo.", "Our list of phases has no other structure of this formula, so none was compared."], "structure": {"cell": {"a": 3.154, "c": 22.062}, "sites": [["W", "2a", 0, 0, 0], ["Mo", "4e", 0, 0, 0.143], ["Mo", "4e", 0, 0, 0.2856], ["Mo", "4e", 0, 0, 0.4284]], "relaxed_in": "r²SCAN", "before_relaxation": {"source": "a guess, made by putting other elements into another crystal's structure, and relaxing or resizing it with learned potentials", "space_group": "I4/mmm", "cell": {"a": 3.162, "c": 22.147}, "sites": [["W", "2a", 0, 0, 0], ["Mo", "4e", 0, 0, 0.1427], ["Mo", "4e", 0, 0, 0.2856], ["Mo", "4e", 0, 0, 0.4284]]}}, "values": {"formation_energy_eV_per_atom": 0.001, "energy_above_hull_meV_per_atom": 3, "cohesive_energy_eV_per_atom": 5.96, "band_gap_eV": 0.0, "states_at_fermi_level_per_eV_per_atom": 0.56, "unenhanced_sommerfeld_coefficient_mJ_per_K2_per_mol_of_atoms": 1.32, "density_g_per_cm3": 11.49, "volume_Å3_per_atom": 15.67, "magnetic_order": "none", "formation_energy_with_spin_orbit_eV_per_atom": 0.004, "band_gap_with_spin_orbit_eV": 0.0, "states_at_fermi_level_with_spin_orbit_per_eV_per_atom": 0.55, "dimensions_of_bonding": 3, "is_polar": false, "nearest_neighbours_Å": {"Mo–Mo": 2.73, "W–Mo": 2.73}, "neighbours": {"W": "10 Mo (8 at 2.73 and 2 at 3.15 Å) and 4 W at 3.15 Å", "Mo1": "13 Mo (8 at 2.73 and 5 at 3.15 Å) and 1 W at 3.15 Å", "Mo2": "14 Mo (8 at 2.73 and 6 at 3.15 Å)", "Mo3": "10 Mo (4 at 2.73, 5 at 3.15 and 1 at 3.16 Å) and 4 W at 2.73 Å"}, "lowest_mixture_of_other_formulas": [{"formula": "Mo", "share_of_atoms": 0.714}, {"formula": "WMo", "space_group": "Pm-3m", "share_of_atoms": 0.286, "formation_energy_eV_per_atom": -0.008, "structure_is_from": "OQMD"}], "energy_above_that_mixture_meV_per_atom": 3}, "notes_on_the_results": {"notes": ["The relaxed crystal is itself among the listed phases, one built by analogy with a form of TaMo₆.", "No lower state came from starting with parallel spins."]}, "run_times": {"relaxation_and_ground_state": ["The learned potential PET-MAD, first guess at the structure, which DFT may not use (7 atoms): 13 s on 4 vCPUs (AMD EPYC).", "r²SCAN single point, 5 runs (7 atoms): from 6 s (288 k-points, light settings) to 11 s (1,024 k-points) on 4 vCPUs (AMD EPYC), summing to 43 s.", "r²SCAN relaxation (7 atoms, 324 k-points, 5 steps): 12 s on 4 vCPUs (AMD EPYC).", "r²SCAN relaxation (7 atoms, 1,024 k-points, 4 steps): 9 s on 16 vCPUs (AMD EPYC).", "r²SCAN single point with band energies (7 atoms, 400 k-points, bands at 198 k-points): 14 s on 4 vCPUs (AMD EPYC).", "r²SCAN single point with density of states (7 atoms, 243 k-points, 1,944-point k-mesh for the density of states): 9 s on 4 vCPUs (AMD EPYC).", "r²SCAN+SOC single point with density of states (7 atoms, 243 k-points, 1,944-point k-mesh for the density of states): 16 s on 16 vCPUs (AMD EPYC).", "Together these used 13 vCPU-minutes."]}}